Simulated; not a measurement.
{"material": "amorphous SiO₂/largely crystalline HfO₂ with an oxide layer of 50% Be and 50% Zr", "family": "dipole layers between amorphous silica and largely crystalline hafnia", "design": {"dopant": "Zr", "codopant": "Be", "share": 50}, "added_cations_1e14_per_cm2": {"Be": 3.63, "Zr": 3.63}, "method": "Learned potentials made this structure. NEP89 quenched the two films, and PET-MAD relaxed them, and then, with every mass set to 25 u, melted the middle of the stack at 5000 K, held it at 3200 K for 4.5 ps, cooled it to 1400 K in 9 ps and then to 100 K, and relaxed it. r²SCAN at 500 eV (PAW, Γ point, dipole correction) then relaxed it for up to 12 steps, towards 0.12 eV/Å. Atoms tagged 0 stayed where the potentials put them, and those tagged 2 moved as one body. The undoped stacks' and crystalline oxides' values were calculated beforehand in the DFT code, with the same PAW files. A threshold shift is the vacuum step of a blank, which is the same stack with a layer of HfO₂, less this stack's.", "check_against_measurements": "This method missed its check: for six elements, differences between mean shifts were 0.32 V off, where 0.25 was allowed and predicting no change gives 0.44. That supports a large change's direction, and not its size. The other quantities are unchecked. No measured shift was compared for Be. No measured shift was compared for Zr.", "limits": "There is no silicon channel, gate metal or fixed charge, and the layer was put at the interface by hand. The potentials have no explicit long-range electrostatics. PET-MAD's energies favour large dipoles more than r²SCAN's do, so it probably exaggerates differences between layers. The slab's free faces can set its gap. The melt's height is fixed by an assumed volume for each oxide, which the added thickness mostly repeats.", "note": "This is one small glass. Its step scatters from glass to glass by 0.6 to 1.2 V, depending on the layer, so only the mean of many is a prediction. A state's shares are as the DFT code divides it among the atoms, and another division would give other shares.", "zero_of_the_shifts": "The blank only adds HfO₂ to HfO₂, which should shift nothing, yet its vacuum step lies 0.26 ± 0.05 V from that of the stack with no layer, for an unknown cause. So the zero of these shifts is unsure by about that much, and those from the blank were mostly more negative than the measured ones.", "threshold_shift_of_all_cells_V": {"mean": 0.034, "standard_error": 0.067, "cells": 128, "mean_from_the_stack_with_no_layer": 0.299}, "r2SCAN": {"vacuum_step_hafnia_less_silica_eV": -2.328, "slab_gap_eV": 4.249, "highest_filled_state_shares": {"O": 0.94, "Si": 0.01, "Hf": 0.03, "Zr": 0.0, "Be": 0.02}, "lowest_empty_state_shares": {"O": 0.43, "Si": 0.0, "Hf": 0.46, "Zr": 0.1, "Be": 0.0}, "threshold_shift_V": 0.47, "largest_force_left_eV_per_angstrom": 0.096, "dopants": {"Be": {"effective_coordination_number": 3.17, "oxygen_bond_angstrom": 1.57, "share_of_its_oxygens_on_Si": 0.09, "share_of_its_oxygens_on_Hf": 0.73}, "Zr": {"effective_coordination_number": 5.24, "oxygen_bond_angstrom": 2.068, "share_of_its_oxygens_on_Si": 0.18, "share_of_its_oxygens_on_Hf": 0.73}}, "Si_O_Si_bridges": 44, "oxygens_on_one_Si": 8, "O_O_bonds": 0}, "structure_from_the_learned_potentials": {"cell_angstrom": [10.5, 10.5, 29.0], "elements": "O O Si O Si O O O O O Si Si O O O O O O O Si O O Si O O O O O Si O O O O Si O Si O Si O O Si O O O Si O O O Si O Si Si Si Si Si O O O O O O O O O Si Si Si Si O Si O Si Hf O O O Hf Hf O O O O O O Hf Hf O O O O O O O O O O O O O O O Hf Hf O O Hf Hf O O Hf Hf O O O Hf O O Hf Hf Hf O Hf O O O O O Hf O O Hf Hf O Hf O O O O Hf Hf O O Hf Hf O O Zr Be Be Zr O O O O Be O O Zr O O O Zr Be O", "tags": "00010011011110000011101100110101000001010110010010111111110011111000000011221221212122212111122122222211211112222122112211212112221121111212111211111111111111111111", "positions_angstrom": [[3.497, 2.172, 6.502], [4.709, 10.22, 8.829], [0.591, 2.062, 8.864], [7.445, 2.57, 9.613], [2.102, 1.363, 6.512], [1.678, 7.81, 5.404], [0.727, 1.869, 10.535], [2.809, 4.285, 11.714], [9.574, 1.588, 8.52], [10.002, 0.811, 12.721], [6.768, 3.989, 9.985], [9.113, 5.356, 11.686], [5.334, 3.84, 10.723], [1.025, 2.388, 5.846], [9.637, 4.157, 6.595], [4.038, 8.484, 6.056], [7.383, 0.137, 8.471], [5.687, 0.768, 6.662], [4.584, 6.554, 10.894], [3.714, 3.723, 10.502], [10.022, 6.042, 10.512], [10.448, 8.305, 9.137], [4.528, 1.086, 9.811], [7.774, 4.712, 11.018], [1.365, 6.654, 7.785], [8.922, 6.267, 8.215], [8.111, 7.802, 10.369], [2.287, 7.439, 9.998], [2.509, 8.99, 6.162], [8.323, 9.242, 12.635], [2.26, 10.498, 5.637], [5.555, 0.862, 11.018], [4.19, 7.248, 8.433], [8.236, 1.189, 9.339], [9.948, 6.637, 5.869], [6.011, 10.142, 7.803], [7.526, 5.428, 6.175], [3.568, 6.458, 9.672], [5.747, 3.474, 6.577], [5.081, 10.431, 13.338], [4.978, 2.168, 7.116], [8.617, 6.583, 12.643], [1.429, 2.336, 13.287], [4.911, 2.234, 8.759], [9.001, 5.64, 6.724], [6.269, 7.671, 12.42], [5.216, 6.1, 6.537], [1.629, 1.094, 8.06], [0.938, 1.286, 12.104], [0.963, 3.523, 8.224], [4.884, 6.846, 12.439], [9.352, 7.139, 9.519], [5.744, 1.192, 12.613], [4.653, 3.964, 13.844], [7.816, 7.844, 12.003], [3.377, 4.859, 9.338], [2.448, 7.83, 17.714], [2.003, 0.054, 12.255], [6.573, 4.87, 8.63], [2.074, 9.091, 7.715], [8.582, 0.402, 10.668], [3.343, 2.081, 10.446], [10.044, 4.327, 12.457], [5.018, 2.598, 13.02], [8.553, 0.301, 12.265], [6.244, 4.941, 7.022], [4.938, 7.596, 7.064], [1.471, 7.997, 8.71], [6.199, 8.6, 7.337], [1.042, 6.544, 6.186], [1.518, 5.007, 5.902], [0.704, 3.779, 6.621], [9.816, 8.932, 19.479], [8.056, 2.574, 19.604], [6.363, 6.484, 21.781], [9.863, 3.96, 21.591], [6.279, 3.708, 19.507], [8.113, 5.368, 22.073], [8.109, 9.247, 23.527], [8.047, 10.349, 19.903], [6.363, 3.959, 21.589], [8.16, 5.095, 19.804], [2.863, 6.483, 21.782], [4.656, 5.047, 19.912], [4.612, 5.369, 22.073], [1.111, 0.121, 22.059], [8.116, 6.808, 23.593], [9.752, 10.321, 18.017], [9.862, 1.24, 21.773], [6.328, 4.956, 17.86], [4.531, 2.525, 19.62], [7.352, 1.229, 12.871], [9.882, 2.344, 17.952], [4.61, 9.248, 23.531], [4.613, 6.808, 23.596], [1.125, 5.072, 19.988], [6.36, 9.211, 21.577], [4.611, 3.994, 23.542], [9.863, 6.486, 21.771], [4.61, 1.552, 23.587], [9.863, 9.214, 21.575], [6.363, 7.958, 23.163], [1.425, 4.436, 13.088], [6.542, 7.515, 17.864], [2.863, 9.209, 21.577], [8.15, 6.366, 18.18], [9.922, 3.669, 19.497], [1.212, 2.561, 19.617], [4.614, 10.359, 19.902], [1.112, 5.368, 22.072], [9.863, 7.956, 23.158], [1.113, 3.995, 23.544], [1.112, 1.552, 23.59], [4.548, 7.862, 19.413], [2.863, 7.957, 23.164], [2.862, 1.235, 21.771], [10.234, 4.952, 17.918], [4.579, 1.064, 18.239], [9.863, 2.702, 23.171], [6.362, 2.701, 23.169], [6.31, 10.39, 17.937], [2.134, 2.356, 15.446], [8.111, 3.994, 23.545], [9.881, 7.462, 17.944], [2.861, 3.959, 21.588], [4.268, 7.01, 16.181], [3.132, 3.91, 14.455], [4.611, 0.119, 22.057], [1.108, 6.807, 23.593], [6.362, 1.236, 21.775], [8.101, 1.098, 18.182], [2.872, 3.782, 19.415], [8.112, 1.552, 23.591], [2.817, 8.998, 19.455], [1.582, 6.184, 13.831], [3.246, 0.831, 15.093], [2.898, 10.42, 17.998], [1.111, 9.247, 23.529], [1.133, 6.425, 18.423], [8.112, 0.122, 22.058], [8.113, 7.818, 19.735], [8.435, 5.147, 16.316], [6.384, 8.94, 19.412], [2.862, 2.701, 23.167], [0.24, 3.612, 15.623], [2.848, 2.423, 17.505], [4.683, 6.406, 17.937], [2.515, 7.31, 14.001], [3.036, 7.906, 16.255], [1.07, 1.04, 18.181], [8.324, 2.039, 16.163], [1.111, 7.805, 19.862], [6.25, 2.395, 17.775], [0.655, 1.183, 16.149], [9.96, 2.258, 16.212], [4.972, 5.414, 13.203], [1.092, 10.314, 19.889], [7.094, 3.634, 16.3], [5.641, 3.85, 15.115], [2.83, 5.233, 18.025], [3.719, 7.785, 13.081], [3.218, 9.907, 13.709], [9.918, 4.633, 16.401], [2.395, 8.519, 15.007]]}, "structure_after_r2SCAN": {"cell_angstrom": [10.5, 10.5, 29.0], "elements": "O O Si O Si O O O O O Si Si O O O O O O O Si O O Si O O O O O Si O O O O Si O Si O Si O O Si O O O Si O O O Si O Si Si Si Si Si O O O O O O O O O Si Si Si Si O Si O Si Hf O O O Hf Hf O O O O O O Hf Hf O O O O O O O O O O O O O O O Hf Hf O O Hf Hf O O Hf Hf O O O Hf O O Hf Hf Hf O Hf O O O O O Hf O O Hf Hf O Hf O O O O Hf Hf O O Hf Hf O O Zr Be Be Zr O O O O Be O O Zr O O O Zr Be O", "tags": "00010011011110000011101100110101000001010110010010111111110011111000000011221221212122212111122122222211211112222122112211212112221121111212111211111111111111111111", "positions_angstrom": [[3.497, 2.172, 6.502], [4.709, 10.22, 8.829], [0.591, 2.062, 8.864], [7.454, 2.568, 9.622], [2.102, 1.363, 6.512], [1.678, 7.81, 5.404], [0.787, 1.838, 10.525], [2.849, 4.263, 11.799], [9.574, 1.588, 8.52], [10.13, 0.725, 12.69], [6.793, 3.996, 9.988], [9.197, 5.316, 11.665], [5.365, 3.846, 10.741], [1.025, 2.388, 5.846], [9.637, 4.157, 6.595], [4.038, 8.484, 6.056], [7.383, 0.137, 8.471], [5.687, 0.768, 6.662], [4.649, 6.544, 10.856], [3.737, 3.718, 10.56], [10.077, 6.008, 10.479], [10.448, 8.305, 9.137], [4.569, 1.084, 9.815], [7.832, 4.692, 11.019], [1.365, 6.654, 7.785], [8.922, 6.267, 8.215], [8.146, 7.752, 10.38], [2.297, 7.432, 9.998], [2.509, 8.99, 6.162], [8.42, 9.189, 12.623], [2.26, 10.498, 5.637], [5.659, 0.849, 10.966], [4.19, 7.248, 8.433], [8.236, 1.189, 9.339], [9.948, 6.637, 5.869], [6.011, 10.142, 7.803], [7.526, 5.428, 6.175], [3.579, 6.451, 9.674], [5.747, 3.474, 6.577], [5.224, 10.288, 13.219], [4.978, 2.168, 7.116], [8.724, 6.538, 12.642], [1.609, 2.214, 13.254], [4.911, 2.234, 8.759], [9.001, 5.64, 6.724], [6.358, 7.593, 12.437], [5.216, 6.1, 6.537], [1.629, 1.094, 8.06], [1.066, 1.204, 12.057], [0.963, 3.523, 8.224], [4.987, 6.753, 12.402], [9.381, 7.115, 9.512], [5.869, 1.103, 12.564], [4.846, 3.881, 13.822], [7.898, 7.788, 12.012], [3.363, 4.843, 9.396], [2.723, 7.708, 17.637], [2.124, -0.045, 12.176], [6.573, 4.87, 8.63], [2.074, 9.091, 7.715], [8.63, 0.385, 10.652], [3.406, 2.062, 10.508], [10.142, 4.298, 12.45], [5.15, 2.494, 13.016], [8.667, 0.242, 12.241], [6.244, 4.941, 7.022], [4.938, 7.596, 7.064], [1.471, 7.997, 8.71], [6.199, 8.6, 7.337], [1.042, 6.544, 6.186], [1.518, 5.007, 5.902], [0.704, 3.779, 6.621], [10.128, 8.76, 19.378], [8.362, 2.401, 19.494], [6.677, 6.285, 21.678], [10.177, 3.762, 21.488], [6.586, 3.54, 19.395], [8.427, 5.17, 21.97], [8.422, 9.049, 23.424], [8.366, 10.172, 19.798], [6.677, 3.76, 21.486], [8.488, 4.922, 19.692], [3.176, 6.284, 21.679], [4.975, 4.87, 19.809], [4.926, 5.17, 21.97], [1.425, -0.078, 21.956], [8.43, 6.61, 23.49], [10.068, 10.17, 17.929], [10.176, 1.041, 21.67], [6.655, 4.798, 17.754], [4.848, 2.35, 19.518], [7.469, 1.164, 12.869], [10.193, 2.205, 17.842], [4.924, 9.05, 23.428], [4.926, 6.609, 23.493], [1.435, 4.898, 19.883], [6.674, 9.013, 21.474], [4.924, 3.796, 23.439], [10.176, 6.287, 21.668], [4.924, 1.354, 23.484], [10.177, 9.016, 21.472], [6.677, 7.759, 23.06], [1.475, 4.324, 13.215], [6.862, 7.366, 17.759], [3.176, 9.01, 21.474], [8.454, 6.214, 18.079], [10.244, 3.513, 19.383], [1.519, 2.389, 19.528], [4.928, 10.182, 19.801], [1.425, 5.17, 21.969], [10.177, 7.758, 23.055], [1.427, 3.796, 23.441], [1.426, 1.353, 23.487], [4.858, 7.694, 19.294], [3.176, 7.759, 23.061], [3.175, 1.037, 21.668], [10.595, 4.776, 17.79], [4.897, 0.898, 18.139], [10.176, 2.503, 23.068], [6.676, 2.502, 23.066], [6.628, 10.239, 17.848], [2.443, 2.191, 15.373], [8.425, 3.796, 23.442], [10.189, 7.297, 17.862], [3.174, 3.76, 21.485], [4.564, 6.955, 16.104], [3.354, 3.81, 14.481], [4.924, -0.079, 21.954], [1.421, 6.609, 23.49], [6.676, 1.037, 21.672], [8.415, 0.946, 18.063], [3.186, 3.609, 19.297], [8.426, 1.354, 23.488], [3.123, 8.835, 19.354], [1.705, 6.042, 14.038], [3.519, 0.67, 15.007], [3.21, 10.273, 17.906], [1.425, 9.048, 23.426], [1.449, 6.269, 18.325], [8.426, -0.076, 21.955], [8.422, 7.643, 19.643], [8.752, 4.994, 16.228], [6.698, 8.775, 19.306], [3.176, 2.503, 23.064], [0.514, 3.486, 15.449], [3.148, 2.285, 17.431], [5.008, 6.255, 17.814], [2.628, 7.192, 14.039], [3.313, 7.827, 16.198], [1.365, 0.882, 18.086], [8.64, 1.894, 16.05], [1.424, 7.624, 19.788], [6.561, 2.251, 17.652], [0.947, 1.05, 16.058], [10.259, 2.115, 16.078], [5.122, 5.316, 13.144], [1.4, 10.137, 19.789], [7.402, 3.492, 16.161], [5.897, 3.793, 15.05], [3.164, 5.092, 17.932], [3.785, 7.64, 13.049], [3.369, 9.761, 13.598], [10.234, 4.5, 16.285], [2.593, 8.438, 15.003]]}, "run_times": ["melt and quench of 2 cells with the learned potential PET-MAD, 64 runs (164 atoms): 2,131 to 5,766 s each on 4 vCPUs (AMD EPYC, Intel Xeon).", "r²SCAN relaxation, 128 runs (164 atoms): 101 to 643 s each on 16 vCPUs (AMD EPYC, Intel Xeon).", "HSE06 single point, 4 runs (164 atoms): 531 to 794 s each on 16 vCPUs (AMD EPYC, Intel Xeon)."]}